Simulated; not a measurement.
{"film": "amorphous Ga–Zn oxide (Ga:Zn = 1:1)", "defect": "one added H", "method": "Plane-wave PAW DFT in VASP 6.6.1, with the potentials In_d, Ga_d_GW, Zn, O and H, at 450 eV, in a periodic amorphous cell of about 72 metal atoms, made self-consistent at the one k-point (¼, ¼, ¼). Each run begins with a rough one in PBEsol, which in a charged cell gives a BRMIX warning, as it starts from neutral atoms. Every run is a single point at a structure that r²SCAN relaxed in our DFT code, in a cell that a learned potential had quenched. A defect's structure is a minimum from a search about one site. It needn't be the lowest there, nor its charge the stable one. The cell has one defect for about 100 O, and a uniform background cancels any charge. Its O are matched to the perfect film's by the least movement, which also names any vacant site, and a distance from the defect is from the nearest of that site and its H. r²SCAN and LAK are meta-GGAs, and HSE06 is a screened hybrid. A shift is a core electron's binding energy, as XPS sees it, less its element's mean in the perfect cell. An initial-state shift has no hole, and is that of the depth of r²SCAN's 1s level, for the metals too. A shift with the hole comes from the cost in total energy of taking an electron from one atom's O 1s, In 3d, Ga 2p or Zn 2p shell and out of the cell, while the valence electrons relax, without spin, and the atoms and the other core electrons are held. That cost less the 1s level's depth is set against its mean over eight O, or two atoms of that metal, drawn at random from the perfect cell, and the difference is added to the initial-state shift. A defect's cell is aligned with the perfect one on the levels of the half of the atoms that lie furthest from the defect. The atoms described are any hydroxyl's O, the nearest metal to any H on metal and, where electrons are trapped, the nearby metal or pair of metals whose spheres gain most s electrons in r²SCAN. Beside an H, those must also match the metals that hold the electrons in our DFT code. If that leaves no O or no metal, the most changed one is added, which is that within 4 Å whose 1s level the defect moves most, up or down. In, Ga and Zn count as bonded to O within 2.65, 2.35 and 2.5 Å, and to H within 2.45, 2.2 and 2.25, and H to O within 1.3.", "film's_making": "The film is modelled by 8 cubic, periodic and stoichiometric cells of 162 atoms, with no surface and no hydrogen of their own. A learned potential cooled each from a melt, at 10 K/ps from 1,900 to 700 K, at no pressure. r²SCAN relaxed the cells to zero pressure, though a cube keeps a shear stress of about 1 GPa, and aged them: it put a vacancy (neutral, and +2) or a proton at each O, or a hydride beside each metal atom, relaxed, undid that and relaxed again, and kept any form that was over 0.04 eV lower with no O–O or metal–metal bond. A wider search can still find lower ones. A sputtered or ALD film isn't made so, and its structure may differ.", "known_errors": "An initial-state shift can have the wrong sign beside a defect: in our first 450 or so defects, r²SCAN's hole added 0.4 to 1.0 eV at a hydroxyl, and took 0.3 to 1.0 eV from a metal with trapped electrons, 0.2 ± 0.1 from a hydride's metal and 0.1 ± 0.2 from an O beside a vacancy. Beside a charged defect that was alone, with no free carriers, the shifts would be roughly 0.2 eV higher for each positive charge and lower for each negative one, which can be 100% of them, and that isn't added. The few drawn atoms leave the zero of the shifts with a hole unsure by about 0.04 eV, or 8% of a shift of 0.5 eV. In five defects' cells, a cutoff of 600 eV or four k-points moved r²SCAN's shifts by at most 0.01 eV, or 2% of their mean size. Between gases, such shifts were within about 5% of those of PySCF with all electrons, though each metal had only two or three gases. No larger cell was tried, and no second code has repeated a film.", "lab_check": "Against hydroxyls' measured O 1s shifts in eight crystalline hydroxides and oxyhydroxides, r²SCAN's were 14% (0.16 eV) off on average, mostly too small, which passes our bar of 25%. LAK's and HSE06's were 12% off. In amorphous InGaZnO₄, ZnGa₂O₄ and ZnAl₂O₄, seven separations of O 1s from a metal's line, less the same in that metal's own oxide, were 92% (0.23 eV) off in r²SCAN, which misses that bar, though the sources themselves scatter by 0.1 to 0.3 eV. The shifts of metal–metal bonds in GaSe and InSe had the right sign and were 33% too small, but are too few for a test. No shift at a vacancy or a hydride was checked.", "series": "XPS shifts: added H atoms in amorphous Ga–Zn oxide (Ga:Zn = 1:1)", "cell": {"name": "cell 2, site 102", "atoms_with_no_defect": "Ga36 Zn36 O90", "side_Å": 12.53, "film's_density_g/cm³": 5.17}, "charge": "−1", "hydrogen_is": "H on metal", "atoms_within_4_Å_of_the_defect_or_described_below,_by_their_numbers_in_this_cell,_xyz_in_Å": "H 162: 0.00 0.00 0.00; Zn 64: -0.61 1.18 0.85; Ga 34: -1.71 -1.22 -0.80; Ga 29: 1.42 -1.72 -0.99; O 78: -0.36 -2.41 -0.50; O 99: -1.73 0.29 -1.85; O 108: 1.28 2.30 0.64; O 140: 2.68 -0.21 -0.56; O 116: -2.41 -1.13 0.92; O 106: 0.56 -1.02 -2.57; O 102: 2.00 -0.11 2.09; Ga 23: 2.62 1.05 0.79; Ga 22: -0.06 0.88 -2.86; O 143: -0.54 1.14 2.80; O 126: -2.02 2.44 0.22; O 91: 1.51 1.94 -2.40; O 109: 2.22 -2.67 0.51; Ga 31: -1.66 -2.48 1.97; Ga 16: 1.55 3.15 -1.03; O 134: 0.09 -2.82 2.38; Ga 33: -2.49 2.26 -1.60; Ga 24: 1.02 0.54 3.54; Ga 19: 3.03 -1.62 1.79; O 136: -1.12 2.43 -2.81", "about_this_form": ["This form came from a search for H on metal, which usually isn't the lowest at this charge: in r²SCAN a hydroxyl beside a metal–metal bond is often lower."], "atoms": [{"line": "O 1s of atom 136", "is": "the most changed O within 4 Å", "neighbours_(and_how_many_O_each_metal_has)": "Ga at 1.83 Å (5 O), Ga at 1.88 Å (5 O), Zn at 1.93 Å (5 O)", "from_the_defect_Å": 3.88, "in_the_perfect_film": "Ga at 1.82 Å (4 O), Ga at 1.88 Å (5 O), Zn at 2.00 Å (5 O)", "moved_from_there_Å": 0.27, "initial-state_shift_in_r²SCAN_eV": -1.0, "of_which_the_change_from_the_perfect_film_eV": -0.25, "shift_with_the_hole_eV": {"r²SCAN": -0.87, "LAK": -0.9, "HSE06": -0.91}}, {"line": "Zn 2p of atom 64", "is": "the nearest metal to an H on metal", "neighbours": "O at 1.95, 2.00 and 2.21 Å; H at 1.58 Å; nearest metal Ga at 3.11 Å", "from_the_defect_Å": 1.58, "in_the_perfect_film": "O at 1.95, 1.97, 2.00 and 2.11 Å; nearest metal Zn at 3.08 Å", "moved_from_there_Å": 0.18, "initial-state_shift_in_r²SCAN_eV": 0.47, "of_which_the_change_from_the_perfect_film_eV": 0.09, "shift_with_the_hole_eV": {"r²SCAN": 0.14, "LAK": 0.12, "HSE06": 0.13}}], "other_atoms_within_4_Å": {"columns": "the atom (and its neighbours), its distance from the defect in Å, its initial-state shift in r²SCAN, and the change in that from the perfect film, in eV", "rows": ["Ga 34 (4 O) 2.24 0.03 -0.04", "Ga 29 (5 O) 2.44 0.28 0.01", "O 78 (Ga2Zn) 2.49 -0.31 -0.07", "O 99 (Ga4, was Ga2Zn) 2.55 -0.09 -0.04", "O 108 (Ga2Zn2) 2.71 0.47 -0.23", "O 140 (Ga3) 2.74 0.58 -0.08", "O 116 (Ga2Zn) 2.81 0.10 0.00", "O 106 (Ga3) 2.82 -0.04 0.03", "O 102 (Ga3) 2.90 0.22 -0.11", "Ga 23 (4 O) 2.93 0.02 -0.10", "Ga 22 (5 O) 2.99 -0.01 0.11", "O 143 (Ga2Zn) 3.07 0.12 -0.15", "O 126 (GaZn3) 3.18 0.47 0.11", "O 91 (Ga2Zn) 3.44 -0.03 -0.03", "O 109 (Ga3) 3.51 0.13 0.01", "Ga 31 (4 O) 3.57 -0.30 0.09", "Ga 16 (4 O) 3.66 -0.13 -0.03", "O 134 (Ga2Zn) 3.69 -0.32 0.06", "Ga 33 (5 O, was 4 O) 3.72 -0.22 -0.14", "Ga 24 (4 O) 3.73 0.13 -0.05", "Ga 19 (4 O) 3.87 0.04 0.00"]}, "initial-state_shifts_in_r²SCAN_of_the_cell's_90_O": {"mean_change_from_the_perfect_film_of_the_13_within_4_Å_eV": -0.06, "greatest_eV": {"here": 0.74, "at_the_same_sites_in_the_perfect_film": 0.87}, "number_over_+0.8_eV": {"here": 0, "at_the_same_sites_in_the_perfect_film": 2}}, "rough_addition_to_the_shifts_beside_the_defect_if_it_were_alone,_with_no_background_or_free_carriers,_as_a_point_charge_in_the_film's_calculated_static_permittivity_eV": -0.25, "mean_seconds_for_one_hole_on_16_vCPUs,_with_the_last_two_starting_from_r²SCAN's_orbitals": {"the start in PBEsol": 274, "r²SCAN": 398, "LAK": 462, "HSE06": 3058}, "run_times": ["r²SCAN ground state, with core levels and field gradients, in VASP, 2 runs (162 to 163 atoms): 400 to 567 s each on 16 vCPUs (Intel Xeon).", "single points with a core hole in r²SCAN, then LAK, then HSE06, in VASP, 2 runs (163 atoms): 4,158 to 4,230 s each on 16 vCPUs (AMD EPYC, Intel Xeon).", "LAK ground state, with core levels and field gradients, in VASP (163 atoms): 506 s on 16 vCPUs (Intel Xeon).", "HSE06 ground state, with core levels and field gradients, in VASP (163 atoms): 3,513 s on 16 vCPUs (Intel Xeon)."]}